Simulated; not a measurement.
{"material": "amorphous SiO₂/largely crystalline HfO₂ with an oxide layer of 75% Pa and 25% Ga", "family": "dipole layers between amorphous silica and largely crystalline hafnia", "design": {"dopant": "Pa", "codopant": "Ga", "share": 25}, "added_cations_1e14_per_cm2": {"Ga": 1.81, "Pa": 5.44}, "method": "Learned potentials made this structure. NEP89 quenched the two films, and PET-MAD relaxed them, and then, with every mass set to 25 u, melted the middle of the stack at 5000 K, held it at 3200 K for 4.5 ps, cooled it to 1400 K in 9 ps and then to 100 K, and relaxed it. r²SCAN at 500 eV (PAW, Γ point, dipole correction) then relaxed it for up to 12 steps, towards 0.12 eV/Å. Atoms tagged 0 stayed where the potentials put them, and those tagged 2 moved as one body. The undoped stacks' and crystalline oxides' values were calculated beforehand in the DFT code, with the same PAW files. A threshold shift is the vacuum step of a blank, which is the same stack with a layer of HfO₂, less this stack's.", "check_against_measurements": "This method missed its check: for six elements, differences between mean shifts were 0.32 V off, where 0.25 was allowed and predicting no change gives 0.44. That supports a large change's direction, and not its size. The other quantities are unchecked. No measured shift was compared for Ga. No measured shift was compared for Pa.", "limits": "There is no silicon channel, gate metal or fixed charge, and the layer was put at the interface by hand. The potentials have no explicit long-range electrostatics. PET-MAD's energies favour large dipoles more than r²SCAN's do, so it probably exaggerates differences between layers. The slab's free faces can set its gap. The melt's height is fixed by an assumed volume for each oxide, which the added thickness mostly repeats.", "note": "This is one small glass. Its step scatters from glass to glass by 0.6 to 1.2 V, depending on the layer, so only the mean of many is a prediction. A state's shares are as the DFT code divides it among the atoms, and another division would give other shares.", "zero_of_the_shifts": "The blank only adds HfO₂ to HfO₂, which should shift nothing, yet its vacuum step lies 0.26 ± 0.05 V from that of the stack with no layer, for an unknown cause. So the zero of these shifts is unsure by about that much, and those from the blank were mostly more negative than the measured ones. This layer's mean shift is negative from the blank and positive from the stack with no layer, so the calculation doesn't show which way it moves a threshold.", "threshold_shift_of_all_cells_V": {"mean": -0.136, "standard_error": 0.065, "cells": 128, "mean_from_the_stack_with_no_layer": 0.129}, "r2SCAN": {"vacuum_step_hafnia_less_silica_eV": -0.174, "slab_gap_eV": 1.816, "highest_filled_state_shares": {"Si": 0.0, "O": 0.95, "Hf": 0.05, "Pa": 0.0, "Ga": 0.0}, "lowest_empty_state_shares": {"Si": 0.0, "O": 0.08, "Hf": 0.0, "Pa": 0.92, "Ga": 0.0}, "threshold_shift_V": -1.621, "largest_force_left_eV_per_angstrom": 0.066, "dopants": {"Ga": {"effective_coordination_number": 3.86, "oxygen_bond_angstrom": 1.849, "share_of_its_oxygens_on_Si": 0.38, "share_of_its_oxygens_on_Hf": 0.5}, "Pa": {"effective_coordination_number": 4.8, "oxygen_bond_angstrom": 2.141, "share_of_its_oxygens_on_Si": 0.22, "share_of_its_oxygens_on_Hf": 0.56}}, "Si_O_Si_bridges": 44, "oxygens_on_one_Si": 8, "O_O_bonds": 0}, "structure_from_the_learned_potentials": {"cell_angstrom": [10.5, 10.5, 29.0], "elements": "Si O O Si O O Si O O O O O O O O O O O Si Si O Si O O O O Si Si O O Si O O Si Si O Si O Si Si O O O O Si Si O O O O O O O Si Si O O O Si Si Si O O Si O O O Si O O O Si O O O O Hf O O O O Hf O O O O Hf O O O O O O Hf O Hf O O Hf O O O O Hf Hf Hf Hf Hf O Hf Hf Hf Hf O Hf Hf Hf O Hf O O O O Hf O Hf O O O O O O O O O O Hf O O Hf O Hf O O O Pa Ga O O O Pa O Pa O Ga Pa O O O O Pa O O O O O O O O Pa", "tags": "00100110100011011001000010011011101100100111100001101101110010010111010111121121111211222212122221221222112121112122112211122111221212221122211211111111111111111111111111", "positions_angstrom": [[9.808, 4.388, 5.925], [6.827, 3.411, 7.719], [7.805, 2.824, 14.342], [0.954, 9.727, 6.372], [6.502, 7.398, 5.376], [5.035, 6.912, 9.707], [2.924, 4.478, 9.064], [2.878, 5.903, 8.281], [8.594, 7.911, 9.634], [0.759, 0.532, 5.387], [5.803, 4.938, 5.928], [9.678, 7.114, 7.38], [4.727, 5.945, 12.069], [4.235, 1.31, 11.498], [9.866, 4.404, 7.54], [2.953, 8.28, 9.149], [9.475, 1.373, 12.071], [4.779, 7.23, 7.214], [6.358, 0.833, 6.36], [8.386, 0.245, 12.432], [8.28, 4.0, 5.531], [10.03, 7.358, 5.817], [0.396, 3.266, 5.432], [7.738, 0.859, 7.259], [6.205, 4.618, 10.076], [0.888, 8.255, 5.691], [6.811, 3.658, 6.122], [9.473, 9.139, 10.236], [6.534, 4.694, 16.432], [4.859, 0.7, 7.076], [10.384, 4.123, 9.044], [2.341, 7.143, 11.532], [4.633, 8.173, 18.121], [3.263, 0.778, 7.511], [5.831, 3.44, 9.008], [3.014, 4.707, 10.668], [3.914, 7.117, 8.557], [10.159, 9.804, 7.394], [5.818, 1.668, 11.408], [6.037, 6.415, 6.572], [4.265, 3.652, 8.538], [6.957, 5.051, 13.631], [6.07, 2.075, 9.842], [1.48, 3.826, 8.837], [3.108, 5.734, 11.935], [0.844, 1.93, 6.237], [7.196, 6.24, 7.73], [6.655, 10.052, 5.379], [10.175, 5.834, 5.25], [1.551, 1.742, 11.214], [9.818, 5.317, 10.011], [2.39, 1.992, 6.8], [0.525, 8.667, 10.21], [2.863, 0.852, 10.75], [7.415, 8.677, 5.774], [9.014, 9.36, 11.794], [9.904, 2.832, 9.972], [3.104, 0.934, 9.132], [9.21, 0.554, 7.906], [8.287, 7.394, 8.149], [0.053, 2.382, 11.426], [6.299, 2.237, 5.516], [8.869, 8.301, 5.129], [2.1, 8.434, 10.541], [10.222, 1.77, 7.437], [6.172, 2.959, 12.323], [6.897, 0.51, 11.805], [5.763, 6.02, 10.825], [7.6, 8.695, 7.416], [9.121, 0.066, 9.474], [2.43, 9.941, 7.04], [6.432, 3.516, 13.853], [6.413, 2.662, 19.744], [4.563, 2.82, 17.796], [6.308, 5.382, 20.189], [6.393, 8.943, 23.86], [6.334, 4.234, 18.399], [2.619, 5.019, 13.311], [2.895, 8.945, 23.861], [9.872, 2.666, 20.004], [2.852, 7.942, 19.894], [9.878, 9.294, 18.47], [6.869, 1.274, 16.285], [4.639, 6.54, 21.857], [8.13, 5.279, 18.438], [8.624, 6.608, 15.851], [4.638, 2.542, 23.433], [9.891, 6.504, 23.818], [1.141, 9.264, 22.048], [2.891, 3.691, 23.871], [2.966, 2.696, 19.843], [6.389, 1.249, 23.804], [5.008, 0.296, 18.067], [2.892, 10.38, 22.328], [1.134, 1.294, 21.848], [6.393, 10.38, 22.331], [4.637, 1.289, 21.848], [4.586, 5.376, 18.249], [9.893, 10.384, 22.334], [9.893, 8.947, 23.866], [9.937, 5.395, 20.226], [4.642, 9.262, 22.042], [8.142, 1.293, 21.852], [4.643, 7.796, 23.438], [1.136, 1.563, 19.711], [8.176, 1.477, 19.71], [1.139, 2.542, 23.438], [2.816, 4.126, 18.367], [6.386, 3.691, 23.861], [1.152, 6.779, 19.715], [8.153, 6.761, 19.78], [9.922, 4.147, 18.54], [8.144, 7.796, 23.439], [8.19, 8.071, 18.221], [6.39, 5.131, 22.337], [2.89, 5.131, 22.344], [4.592, 6.786, 19.733], [5.249, 0.334, 14.521], [1.142, 7.798, 23.443], [9.889, 1.252, 23.809], [8.228, 0.106, 18.214], [2.968, 0.184, 20.062], [9.78, 4.234, 16.395], [9.891, 5.134, 22.344], [8.145, 6.542, 21.856], [4.772, 1.303, 16.189], [9.873, 0.115, 20.192], [6.418, 0.129, 20.183], [8.142, 4.016, 22.051], [8.146, 9.265, 22.046], [2.866, 5.378, 20.161], [2.892, 6.503, 23.814], [9.937, 7.907, 19.99], [2.887, 1.249, 23.799], [1.141, 4.018, 22.056], [6.395, 6.5, 23.809], [6.503, 9.276, 18.419], [3.12, 0.161, 16.443], [4.637, 4.013, 22.046], [8.14, 2.545, 23.438], [9.889, 3.693, 23.87], [4.696, 1.544, 19.674], [1.136, 5.4, 18.239], [1.137, 6.545, 21.86], [1.089, 8.116, 18.025], [0.569, 4.509, 14.878], [6.67, 9.767, 14.793], [0.744, 6.567, 15.098], [7.19, 6.522, 11.349], [6.447, 8.837, 16.373], [8.643, 5.08, 11.845], [7.412, 8.104, 14.099], [6.534, 6.572, 15.557], [4.566, 6.32, 15.055], [3.788, 4.712, 14.833], [2.846, 9.426, 18.104], [10.427, 3.719, 12.38], [0.983, 0.185, 18.234], [1.101, 2.902, 18.16], [9.628, 6.263, 13.094], [9.611, 7.98, 14.719], [8.363, 2.746, 17.974], [9.787, 9.342, 16.181], [8.316, 0.063, 14.056], [5.015, 3.274, 14.678], [2.503, 4.184, 16.026], [6.366, 7.887, 19.933], [0.043, 2.334, 14.944], [2.608, 9.816, 11.212], [8.789, 1.822, 15.94]]}, "structure_after_r2SCAN": {"cell_angstrom": [10.5, 10.5, 29.0], "elements": "Si O O Si O O Si O O O O O O O O O O O Si Si O Si O O O O Si Si O O Si O O Si Si O Si O Si Si O O O O Si Si O O O O O O O Si Si O O O Si Si Si O O Si O O O Si O O O Si O O O O Hf O O O O Hf O O O O Hf O O O O O O Hf O Hf O O Hf O O O O Hf Hf Hf Hf Hf O Hf Hf Hf Hf O Hf Hf Hf O Hf O O O O Hf O Hf O O O O O O O O O O Hf O O Hf O Hf O O O Pa Ga O O O Pa O Pa O Ga Pa O O O O Pa O O O O O O O O Pa", "tags": "00100110100011011001000010011011101100100111100001101101110010010111010111121121111211222212122221221222112121112122112211122111221212221122211211111111111111111111111111", "positions_angstrom": [[9.808, 4.388, 5.925], [6.827, 3.411, 7.719], [8.029, 2.831, 14.126], [0.954, 9.727, 6.372], [6.502, 7.398, 5.376], [5.052, 6.895, 9.672], [2.936, 4.475, 9.044], [2.878, 5.903, 8.281], [8.62, 7.94, 9.612], [0.759, 0.532, 5.387], [5.803, 4.938, 5.928], [9.678, 7.114, 7.38], [4.79, 5.93, 12.001], [4.32, 1.263, 11.481], [9.866, 4.404, 7.54], [3.002, 8.312, 9.134], [9.602, 1.398, 12.015], [4.779, 7.23, 7.214], [6.358, 0.833, 6.36], [8.508, 0.276, 12.342], [8.28, 4.0, 5.531], [10.03, 7.358, 5.817], [0.396, 3.266, 5.432], [7.738, 0.859, 7.259], [6.227, 4.582, 10.049], [0.888, 8.255, 5.691], [6.811, 3.658, 6.122], [9.54, 9.136, 10.193], [6.72, 4.691, 16.112], [4.859, 0.7, 7.076], [10.434, 4.144, 9.017], [2.415, 7.14, 11.486], [4.91, 8.147, 17.809], [3.263, 0.778, 7.511], [5.826, 3.411, 8.994], [3.013, 4.695, 10.64], [3.914, 7.117, 8.557], [10.159, 9.804, 7.394], [5.903, 1.617, 11.343], [6.037, 6.415, 6.572], [4.265, 3.652, 8.538], [7.099, 5.046, 13.403], [6.074, 2.018, 9.765], [1.508, 3.807, 8.78], [3.176, 5.727, 11.886], [0.844, 1.93, 6.237], [7.196, 6.24, 7.73], [6.655, 10.052, 5.379], [10.175, 5.834, 5.25], [1.654, 1.793, 11.192], [9.884, 5.378, 9.925], [2.39, 1.992, 6.8], [0.579, 8.637, 10.141], [2.928, 0.847, 10.747], [7.415, 8.677, 5.774], [9.158, 9.383, 11.757], [9.955, 2.889, 9.983], [3.136, 0.921, 9.129], [9.21, 0.554, 7.906], [8.287, 7.394, 8.149], [0.167, 2.435, 11.412], [6.299, 2.237, 5.516], [8.869, 8.301, 5.129], [2.145, 8.44, 10.516], [10.222, 1.77, 7.437], [6.325, 2.923, 12.192], [7.025, 0.479, 11.683], [5.812, 6.006, 10.758], [7.6, 8.695, 7.416], [9.159, 0.077, 9.47], [2.43, 9.941, 7.04], [6.626, 3.502, 13.711], [6.6, 2.653, 19.496], [4.791, 2.808, 17.535], [6.55, 5.368, 19.844], [6.626, 8.925, 23.513], [6.597, 4.19, 18.116], [2.773, 4.965, 13.252], [3.128, 8.928, 23.515], [10.086, 2.667, 19.671], [3.096, 7.926, 19.536], [10.134, 9.3, 18.123], [6.96, 1.416, 16.041], [4.873, 6.523, 21.51], [8.345, 5.361, 18.077], [8.804, 6.627, 15.549], [4.871, 2.525, 23.087], [10.125, 6.486, 23.472], [1.375, 9.247, 21.701], [3.125, 3.673, 23.524], [3.166, 2.678, 19.533], [6.622, 1.232, 23.457], [5.157, 0.273, 17.74], [3.125, 10.362, 21.981], [1.367, 1.277, 21.502], [6.627, 10.363, 21.984], [4.871, 1.272, 21.501], [4.825, 5.362, 17.915], [10.126, 10.367, 21.987], [10.126, 8.93, 23.519], [10.164, 5.405, 19.88], [4.876, 9.245, 21.696], [8.375, 1.276, 21.505], [4.877, 7.779, 23.091], [1.342, 1.555, 19.382], [8.392, 1.477, 19.395], [1.372, 2.525, 23.092], [3.049, 4.119, 18.074], [6.62, 3.674, 23.514], [1.387, 6.776, 19.367], [8.382, 6.798, 19.455], [10.122, 4.165, 18.245], [8.378, 7.779, 23.092], [8.39, 8.166, 17.928], [6.623, 5.113, 21.99], [3.124, 5.114, 21.997], [4.831, 6.765, 19.399], [5.413, 0.327, 14.242], [1.376, 7.781, 23.096], [10.123, 1.234, 23.462], [8.564, 0.234, 17.751], [3.199, 0.159, 19.704], [9.84, 4.095, 16.106], [10.125, 5.116, 21.998], [8.378, 6.525, 21.509], [4.885, 1.334, 15.89], [10.074, 0.111, 19.841], [6.691, 0.117, 19.8], [8.376, 3.999, 21.704], [8.379, 9.248, 21.699], [3.083, 5.372, 19.809], [3.125, 6.486, 23.468], [10.179, 7.909, 19.631], [3.121, 1.232, 23.452], [1.374, 4.0, 21.709], [6.628, 6.483, 23.462], [6.686, 9.284, 18.138], [3.272, 0.189, 16.105], [4.87, 3.996, 21.699], [8.373, 2.527, 23.091], [10.122, 3.676, 23.524], [4.894, 1.549, 19.358], [1.334, 5.397, 17.866], [1.371, 6.528, 21.514], [1.348, 8.127, 17.702], [0.849, 4.26, 14.781], [6.778, 9.704, 14.476], [0.776, 6.325, 14.731], [7.257, 6.524, 11.188], [6.637, 8.887, 16.096], [8.698, 5.096, 11.724], [7.534, 8.06, 13.86], [6.721, 6.618, 15.434], [4.762, 6.392, 14.853], [4.052, 4.757, 14.69], [3.091, 9.424, 17.796], [10.579, 3.781, 12.346], [1.233, 0.173, 17.92], [1.298, 2.91, 17.84], [9.675, 6.499, 12.637], [9.804, 7.942, 14.394], [8.441, 2.838, 17.765], [10.059, 9.229, 15.87], [8.426, 0.072, 13.951], [5.189, 3.257, 14.486], [2.821, 4.095, 15.855], [6.591, 7.884, 19.639], [0.278, 2.213, 14.792], [2.608, 9.824, 11.217], [8.891, 1.802, 15.807]]}, "run_times": ["melt and quench of 2 cells with the learned potential PET-MAD, 64 runs (170 atoms): 2,707 to 6,638 s each on 4 vCPUs (AMD EPYC, Intel Xeon).", "r²SCAN relaxation, 128 runs (170 atoms): 291 to 1,567 s each on 16 vCPUs (AMD EPYC, Intel Xeon).", "HSE06 single point, 4 runs (170 atoms): 476 to 1,054 s each on 16 vCPUs (AMD EPYC, Intel Xeon)."]}